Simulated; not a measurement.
{"formula": "TaMn2", "space_group": "Fd-3m", "property": "magnetic moments under pressure", "method": {"name": "r²SCAN, from cells of slightly less and more volume with the shape and atoms relaxed, at 0 K", "program": "dft", "known_error": "In our tests of r²SCAN on three strongly magnetic metals, the net moment's fall with pressure was within 12% of the measured one in two of them, but three times too small in YFe₂, and in 29 crystals whose d ln m/d ln V was 1 or more, another meta-GGA found no magnetic order in half, and typically differed by a factor of two in the rest."}, "notes": ["r²SCAN can give V, Cr or Mn moments that are too large, or that the real metal lacks, and may then make it far too soft. In one test, on ten metals in which a third or more of the atoms were of those elements and had at least 1 μB, three bulk moduli were 24 to 43% below the measured ones, and the rest within 18%.", "The values leave out spin–orbit coupling.", "The remaining notes are on the crystal's structure and ground state.", "r²SCAN can give a metal moments that are too large, or that the real one lacks, and can choose the wrong order."], "caution": "The crystal's structure or ground state is in some doubt; see the notes after the results.", "values": {"log_moment_slope_with_log_volume": 3.02, "hydrostatic_bulk_modulus_GPa": 135}, "structure": {"origin_choice": 2, "cell": {"a": 6.915}, "sites": [["Ta", "8a", 0.125, 0.125, 0.125], ["Mn", "16d", 0.5, 0.5, 0.5]], "relaxed_in": "r²SCAN", "starting_structure": "a calculated one from the Open Quantum Materials Database"}, "ground_state": {"method": "r²SCAN", "program": "dft", "energy_above_hull_meV_per_atom": 42, "magnetic_order": "antiferromagnetic"}, "notes_on_the_results": {"notes": ["With 2% less and more volume (steps of 0.02 in ln V), and the shape and atoms relaxed, in the same magnetic order, the pressure changes by +2.95 and −2.46 GPa, which is a bulk modulus of 135 GPa.", "The integral of the spin density's size, which is 1.72 μB per atom, changes by −5.93% when squeezed and by +6.14% when stretched, so d ln m/d ln V is 3.02.", "The remaining notes are on the crystal's structure and ground state.", "The crystal lies 42 meV per atom above another structure of this formula, one from the Materials Project in space group P6_3/mmc.", "In its magnetic order, a distortion strains the crystal by up to 1.2% and shifts atoms by up to 0.04 Å, which is averaged out in the structure that is given."]}, "run_times": {"this_property": ["r²SCAN relaxation in a fixed cell, 5 runs (12 atoms, 490 k-points, spin-polarised): from 30 s (1 step) to 80 s (4 steps) on 16 vCPUs, summing to 4.0 min."]}}